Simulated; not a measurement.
{"formula": "HfSiSe", "space_group": "P4/nmm", "property": "phonon-limited electrical resistivity", "method": {"name": "Harmonic phonons and their coupling to the electrons by linear response in r²SCAN, without spin–orbit coupling, and then the Boltzmann equation, whose result our own script scales to the converged plasma energy", "program": "dft", "known_error": "In our tests it gave 0.35 to 1.6 times the measured resistivities of 37 compounds, and typically 0.85 times."}, "notes": ["The mesh of phonons stands for a supercell 14 Å wide. The electrons' smearing of 0.4 eV, with which the phonons were calculated, can hide a weak charge-density wave. For the sums over the Fermi surface, the phonons and their coupling were interpolated onto a much denser mesh.", "The resistivity that is given without an axis is the inverse of the conductivity's mean over directions, the mean free path is a mean too, and the plasma energy a root mean square.", "In our tests on 20 superconductors, λ in r²SCAN was typically 1.5 times the value inferred from experiment."], "caution": "Some of these results are doubtful; see the notes after them.", "structure": {"origin_choice": 2, "cell": {"a": 3.528, "c": 9.292}, "sites": [["Hf", "2c", 0.25, 0.25, 0.2292], ["Si", "2a", 0.75, 0.25, 0], ["Se", "2c", 0.25, 0.25, 0.6479]], "relaxed_in": "r²SCAN", "starting_structure": "a measured one from the Crystallography Open Database"}, "values": {"resistivity_300K_microohm_cm": 15, "resistivity_by_axis_300K_microohm_cm": {"a": 10, "c": 110}, "resistivity_rise_300K_percent_per_K": 0.39, "resistivity_77K_microohm_cm": 1.9, "resistivity_of_8nm_wire_along_best_of_three_axes_300K_microohm_cm": 36, "current_weighted_mean_free_path_300K_nm": 22, "drude_lifetime_300K_fs": 27, "electronic_thermal_conductivity_by_wiedemann_franz_300K_W_per_m_K": 50, "plasma_energy_eV": 3.5, "plasma_energy_by_axis_eV": {"a": 4.2, "c": 1.3}, "root_mean_square_fermi_speed_1e6_m_per_s": 0.76, "states_of_both_spins_at_fermi_level_per_eV_per_atom": 0.16, "electron_phonon_coupling_lambda": 0.18, "transport_electron_phonon_coupling": 0.18, "phonon_energy_below_which_half_of_the_transport_coupling_lies_meV": 21, "phonon_energy_below_which_half_of_the_resistivity_at_77K_lies_meV": 13}, "ground_state": {"method": "r²SCAN", "program": "dft", "energy_above_hull_meV_per_atom": 0, "magnetic_order": "none"}, "notes_on_the_results": {"notes": ["A separate calculation in PBEsol, with spin–orbit coupling, gave 24 μΩ cm at 300 K, so either value may be well off.", "In μΩ cm, the resistivity is 1207 times the transport coupling, λ_tr, over the square of the plasma energy in eV, times 0.91 for how fully 300 K excites the phonons, and times 0.94 for the rest: the current favours the states that scatter least, and the bands change within kT of the Fermi level. The rise with temperature and the value at 77 K are by Ziman's formula, which at 77 K lay 10 to 80% above the full Boltzmann equation in our tests.", "The wire is a square one along a, the best of three directions at right angles, whose walls scatter every electron diffusely. Wires in other directions may differ: in our two tests on cubic metals, they gave up to 7% more in NiAl, and about twice as much in ReO₃.", "The mean free path isn't scaled to the converged plasma energy, and its convergence with the mesh for the Fermi surface wasn't checked. With an eighth of the points on the mesh for the Fermi surface, the resistivity comes out 20% lower, and changes by up to 20% along single directions, and the wire's differs by 17%. That is usually mostly the coarser mesh's own error, and no error bar. The full mesh's density of states is within 3% of the converged one. The phonons' own mesh wasn't refined. At q = (0, 0, 0.5), q = (0.5, 0, 0.5) and q = (0.5, 0.5, 0.5) in the reciprocal axes of the cell that is given, where a distortion would double the primitive cell, the phonons are merely interpolated, so an instability there could be missed.", "The remaining notes are on the crystal's structure and ground state.", "Its volume ends 6% larger and its cell's c ends 12% longer than in the measured structure from which it began, which is beyond the usual error."]}, "run_times": {"this_property": ["r²SCAN single point (6 atoms, 100 k-points): 5 s on 4 vCPUs (AMD EPYC).", "r²SCAN relaxation (6 atoms, 324 k-points, 5 steps): 11 s on 4 vCPUs (AMD EPYC).", "r²SCAN relaxation (6 atoms, 768 k-points, 6 steps): 12 s on 16 vCPUs (AMD EPYC).", "r²SCAN DFPT electron–phonon coupling with its ground state, Boltzmann resistivity and Eliashberg equations (6 atoms, 128 k-points, 16-point q-mesh, 3,456-point fine k- and q-mesh): 29 min on 16 vCPUs (AMD EPYC).", "Together these used 7.8 vCPU-hours."]}}